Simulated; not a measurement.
{"formula": "Li2BaCl4", "space_group": "I-42d", "property": "orbital make-up of the electronic states", "method": {"name": "r²SCAN+rVV10, with Löwdin's projections of the states", "program": "our DFT code", "known_error": "In our tests on 61 crystals, our DFT code and VASP agreed within 0.05 eV on a centre and 1 point on a share nine times in ten, but another choice of orbitals often changes a share by 10 to 60% of itself, and typically moves a centre by 0.1 eV, or by 0.3 for an early metal's d and 0.7 for a metal's p."}, "notes": ["Our DFT code projects the states on free atoms' orbitals, made orthogonal by Löwdin's method, and our own script averages over energy, so counts and shares are approximate.", "A shell's centre is the mean energy of the middle 80% of its filled states, over all its element's atoms, and its marks are the means around their 10% and 90% points. Its count includes its share of the bonds, so a formally empty shell has one too.", "Energies are from the valence-band top, and states are counted down to −17 eV. A shell may have gaps between its marks, so its centre is a mean and needn't be a level. Weight in a distant band can pull a mark far out, and the centre too.", "The shares of the highest filled and the lowest empty state are means over any states that are degenerate with them. Those within 0.3 eV can differ, since a flatter band nearby can outweigh that state.", "The empty d shell of Ba is projected on for the shares, and not for the counts.", "The d shell of Ba is wide enough to take in part of the neighbours' states, so its weight in the filled states can be too high.", "These states are calculated without spin–orbit coupling, which would split Ba 5p.", "The remaining notes are on the crystal's structure and ground state.", "The gap of a halide in r²SCAN+rVV10 is typically 25 to 35% too narrow, by our tests."], "caution": "Some of these results are doubtful; see the notes after them.", "values": {"filled_shells": {"Ba 5p": {"electrons_per_atom": 6.0, "centre_eV": -10.3, "lower_mark_eV": -10.8, "upper_mark_eV": -10.1}, "Cl 3p": {"electrons_per_atom": 5.8, "centre_eV": -1.09, "lower_mark_eV": -2.0, "upper_mark_eV": -0.3}}, "shares_within_0.3_eV_of_the_valence_band_top_percent": {"Cl 3p": 98, "Ba 5d": 1, "the rest": 2}, "shares_within_0.3_eV_of_the_conduction_band_bottom_percent": {"Ba 5d": 4, "Cl 3p": 2, "the rest": 94}, "shares_of_the_highest_filled_state_percent": {"Cl 3p": 98, "Ba 5d": 1, "the rest": 1}, "shares_of_the_lowest_empty_state_percent": {"Ba 5d": 2, "the rest": 98}}, "structure": {"cell": {"a": 9.557, "c": 7.676}, "sites": [["Li", "8d", 0.4378, 0.25, 0.125], ["Ba", "4a", 0, 0, 0], ["Cl", "16e", 0.0422, 0.6929, 0.9036]], "relaxed_in": "r²SCAN+rVV10", "starting_structure": "a calculated one from the Alexandria database"}, "ground_state": {"method": "r²SCAN+rVV10", "program": "our DFT code", "energy_above_hull_meV_per_atom": 66, "magnetic_order": "none"}, "notes_on_the_results": {"notes": ["The highest energy at which Ba 5p holds most of the states is −10.09 eV, and the next band begins 7.85 eV above that.", "The rest of the states lies in shells that aren't named, such as most elements' outer s, or in no orbital, as between the atoms. At the conduction-band bottom it is so large that the named shells are a poor description. Most metals' empty p shells aren't projected on, so their neighbours' counts and shares take in part of that weight."]}, "run_times": {"this_property": ["Our DFT code, r²SCAN+rVV10 single point with density of states, 2 runs (14 atoms, 5×5×5 k-mesh, 10×10×10 k-mesh for the density of states): 48 to 53 s each on 16 vCPUs (Intel Xeon).", "Of these, the runs added for the analysis of the shells (methods run: r²SCAN+rVV10) used 13 vCPU-minutes.", "Of these, the runs added for the analysis of the band edges (methods run: r²SCAN+rVV10) used 14 vCPU-minutes.", "A calculation may also rest on runs that weren't added for it."]}}